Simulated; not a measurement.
{"defect": "C in place of N", "place": "in the electrode's outer plane at interface 1", "stack": "amorphous HfO₂ between TiN(001) electrodes with 5.2 more O per nm²", "series": ["The electrode's outermost N site at interface 1, in a stack of amorphous HfO₂ between TiN(001) electrodes with 5.2 more O per nm², by what takes it", "C in place of N, in a stack of amorphous HfO₂ between TiN(001) electrodes with 5.2 more O per nm², by its depth"], "model": "The clean cell has 301 atoms and an area of 116 Å², with sides of 10.8 and 10.8 Å. It repeats the electrode and the oxide with no vacuum, so it's a shorted capacitor with two interfaces, whose outer planes of metal are 20.0 Å apart. The electrode is 5 atomic planes of rock-salt TiN(001). It has r²SCAN's lattice. The oxide has 6 O atoms beyond its formula for each interface. So thin a glass lies partly in layers along the electrodes. In r²SCAN this glass's bands lie about 0.3 eV higher in its middle than near its faces, which a charged defect feels, and which the given edges average out. The learned potential PET-MAD melted the oxide and cooled it over 19 ps to its bulk's density, with springs that kept the electrode whole and the layers from mixing. r²SCAN took the lowest of 3 such stacks, tried 14 local disturbances on it (none of the last round lowered it by over 0.06 eV), and relaxed its atoms and period. It is one model, and a real interface has many structures. A barrier comes from a straight line through the oxide's inner potentials, extended towards the metal, though in a glass they can bend. ", "method": "Plane-wave PAW DFT, with waves that fade out about a cutoff of 510 eV and end at 561, a shifted 2×2×1 k-mesh and 0.2 eV of Gaussian smearing, extrapolated to none. The meta-GGA r²SCAN relaxed all the atoms. The screened hybrid HSE06, the meta-GGA LAK and the GGA PBEsol are single points on its structures. Each functional's last run had a search for lower electronic states, and a free spin unless a note says otherwise. A hybrid gives the oxide the widest gap of these, and is the least suited to the metal. The learned potential PET-MAD relaxed 11 starts at this site. r²SCAN relaxed 1 of the resulting forms. Before r²SCAN's lowest form was chosen, another learned potential relaxed 64 distortions of the best so far, which gave no new form to try. The lattice is the clean stack's. Every formation energy includes r²SCAN's step to a 4×4×1 mesh, which is −0.06 eV. The oxide's band edges are its bulk's in the same functional, lined up by the potential at its inner atoms. A glass's lie in the tails of its bands. The cell is neutral, so any charge on the defect comes from the electrodes, whose Fermi level sets it. Every value is for this cell's 8.6 × 10¹³ defects per cm², with no correction to a lone defect. Inside the oxide that density favours smaller charges, lowers a positive defect's levels and raises a negative one's. No value has vibrations or temperature.", "known_errors": "Against 10 measured barriers for electrons, in stacks with stoichiometric interfaces, HSE06 was 1.34 eV off on average (42% of their size), mostly too low. That failed our check, as it did no better between like cases than predicting no change. Against 8 measured barriers for electrons, in stacks with oxidised interfaces, HSE06 was 0.80 eV off on average (25% of their size), mostly too low. That failed our check, as it did no better between like cases than predicting no change. A defect's shift of the barrier had the measured sign in 9 of 9 cases in HSE06, as a median over sites, though 7 of those medians were under 0.1 eV. No formation energy or size of a shift was checked. Where this model's barriers differ from a real gate's, a defect inside the oxide can take another charge there, and its energy differs by about its charge times that. In r²SCAN, doubling the cell's area (at one k-point) lowered the formation energies of charged defects inside the oxide by 0.07 to 0.21 eV in HfO₂ (four cases, averaging 3.5% of their mean size) and by 0.4 to 0.5 eV in SiO₂ (three, 23%). It moved two in amorphous Al₂O₃ by −0.1 and +0.7 eV, the second of which had rebuilt the small cell's glass, and two at an interface by up to 0.06 eV. A harder search, from other random starts, agreed within 0.02 eV in 22 of 23 sampled cases, and lowered one O vacancy in a glass by 1.4 eV (23%). Both used only PET-MAD. Further starts from another learned potential lowered 5 of 50 cases by over 0.1 eV, by a median of 0.4 eV (19%) and up to 4.8, and the method says whether this case had those. No search annealed, so a lower form can still be missed, above all in a glass.", "conventions": "A formation energy exchanges atoms with graphite and N₂ molecules. A solid element has its r²SCAN structure and no spin. Edges and peaks count from the Fermi level, and the near atoms' places from the defect, with z rising through the oxide from interface 1 to 2. The barrier runs from the Fermi level to the oxide's conduction edge. The bands' shift fades towards a far electrode because the two are shorted. The barrier's shift follows that of the bands back to the nearer interface, and a positive one raises the electrode's effective work function.", "the_site_in_the_clean_stack_in_r²SCAN": [{"atom": "N114", "bonds_angstrom": ["Ti 2.09", "Ti 2.11", "Ti 2.11", "Ti 2.14", "Ti 2.19", "Hf 2.82"], "bader_charge": -1.7}], "formation_energy_eV": {"HSE06": 1.91, "LAK": 2.18, "PBEsol": 2.21}, "shift_of_that_barrier_eV": {"HSE06": 0.09, "LAK": 0.09, "r²SCAN": 0.09, "PBEsol": 0.08}, "agreement_of_the_functionals": {"formation_energy": "the same sign in all, with a spread of 0.30 eV, or 14% of its mean size", "shift_of_the_barrier": "the same sign in all, with a spread of 0.01 eV, or 11% of its mean size"}, "relaxed_structure": {"r²SCAN": {"bonds_angstrom": {"C302": {"Ti125": 2.1, "Ti118": 2.1, "Ti119": 2.11, "Ti96": 2.13, "Ti126": 2.18, "Hf262": 2.67}}, "largest_move_of_a_host_atom_angstrom": {"within 5 Å": 0.09, "beyond": 0.09}, "near_atoms_angstrom": {"C302": [0.0, 0.0, 0.0], "Ti125": [0.38, -2.05, 0.27], "Ti118": [2.05, 0.45, 0.12], "Ti119": [-0.45, -0.05], "Ti96": [-0.04, -0.02, -2.12], "Ti126": [-2.12, -0.38, 0.29], "O295": [-0.52, 1.86, 1.79], "Hf262": [0.2, 0.09, 2.66], "O188": [0.13, -1.96, 2.07], "O265": [-1.89, -0.5, 2.08], "N113": [-1.63, -0.06], "N91": [0.37, -2.05], "O282": [2.1, 0.56, 2.02], "N84": [2.04, 0.45, -2.11], "N122": [-1.73, -2.45, -0.07], "N108": [1.62, 2.53, -0.13], "N92": [-2.12, -0.39, -2.13]}}}, "electrons": {"HSE06": {"bader_charges": {"C302": -1.86, "Ti125": 2.08, "Ti118": 2.08, "Ti119": 2.05, "Ti96": 1.92, "Hf262": 2.73}, "their_changes_from_the_clean_stack": {"Ti125": -0.05, "Ti118": -0.04, "Ti119": -0.03, "Ti96": -0.02, "Ti126": -0.04, "Hf262": -0.03}, "spin_on_the_near_atoms_muB": 0.0, "shift_of_the_oxide's_bands_eV_by_distance_from_that_interface": {"4 Å": 0.07, "7 Å": 0.07, "10 Å": 0.08, "13 Å": 0.07, "16 Å": 0.05}}, "LAK": {"bader_charges": {"C302": -1.93, "Ti119": 2.07, "Ti96": 1.95, "Ti126": 2.1, "Hf262": 2.74}, "their_changes_from_the_clean_stack": {"Ti125": -0.04, "Ti118": -0.03, "Ti119": -0.03, "Ti96": -0.02, "Ti126": -0.03, "Hf262": -0.03}, "spin_on_the_near_atoms_muB": 0.0, "shift_of_the_oxide's_bands_eV_by_distance_from_that_interface": {"4 Å": 0.08, "7 Å": 0.07, "10 Å": 0.08, "13 Å": 0.07, "16 Å": 0.05}}, "r²SCAN": {"bader_charges": {"C302": -1.82, "Ti125": 2.02, "Ti118": 2.02, "Ti119": 2.0, "Ti96": 1.87, "Ti126": 2.03, "Hf262": 2.68}, "their_changes_from_the_clean_stack": {"Ti125": -0.04, "Ti118": -0.04, "Ti119": -0.03, "Ti96": -0.02, "Ti126": -0.03, "Hf262": -0.03}, "spin_on_the_near_atoms_muB": 0.0, "shift_of_the_oxide's_bands_eV_by_distance_from_that_interface": {"4 Å": 0.07, "7 Å": 0.07, "10 Å": 0.07, "13 Å": 0.07, "16 Å": 0.05}}, "PBEsol": {"bader_charges": {"C302": -1.7, "Ti125": 1.91, "Ti118": 1.9, "Ti119": 1.88, "Ti96": 1.76, "Ti126": 1.92, "Hf262": 2.57}, "their_changes_from_the_clean_stack": {"Ti125": -0.04, "Ti118": -0.04, "Ti119": -0.03, "Ti96": -0.02, "Ti126": -0.03, "Hf262": -0.03}, "spin_on_the_near_atoms_muB": 0.0, "shift_of_the_oxide's_bands_eV_by_distance_from_that_interface": {"4 Å": 0.07, "7 Å": 0.07, "10 Å": 0.07, "13 Å": 0.06, "16 Å": 0.05}}}, "run_times": ["search of the defect's forms with the learned potential PET-MAD (301 atoms): 165 s on 16 vCPUs (AMD EPYC).", "relaxation with r²SCAN, 2 runs (301 atoms): 154 to 731 s each on 16 vCPUs (AMD EPYC, Intel Xeon 6975P-C).", "single point with r²SCAN, 4 runs (301 atoms): 286 to 1,396 s each on 32 vCPUs (AMD EPYC, AMD EPYC 9755, Intel Xeon).", "relaxations with a learned potential, and not DFT (301 atoms): 14 s on one shared H100.", "single point with HSE06 (301 atoms): 254 s on one H200.", "run in the DFT code that needed a larger machine (301 atoms): 1,439 s on 60 vCPUs (Intel Xeon).", "single point with HSE06 (301 atoms): 266 s on one H100.", "single point with LAK, 2 runs (301 atoms): 704 to 1,749 s each on 32 vCPUs (AMD EPYC, Intel Xeon).", "single point with PBEsol, 2 runs (301 atoms): 631 to 1,313 s each on 32 vCPUs (AMD EPYC, AMD EPYC 9755)."]}